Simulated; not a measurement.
{"material": "amorphous Zn₅₄Mg₂₂Hf₁₆Sn₈ oxide", "family": "amorphous oxide semiconductors", "design": {"base": "Zn", "second": "Hf", "second_percent": 16, "third": "Sn", "third_percent": 8, "fourth": "Mg", "fourth_percent": 22}, "nominal_atomic_percent": {"Hf": 7.14, "Mg": 9.82, "O": 55.36, "Sn": 3.57, "Zn": 24.11}, "method": "One cell of this glass, which learned potentials quenched from the melt and DFT then relaxed. One cell's values scatter about the glass's. Springs kept the hot anions from pairing. So fast a quench leaves more disorder than a real glass has, and the composition may really crystallise or unmix. VASP then calculated the cells in r²SCAN+rVV10 at one k-point, without spin. A cell counts as relaxed if no force is over 0.15 eV/Å. A learned potential proposes how the ions follow a strain or a field, and directions in which it slides are pinned. That can leave one cell's modulus a fifth too high. The moduli are Voigt's averages, an upper bound. Neighbours are counted within 1.32 times the cation's usual distance to its three nearest anions, and their means are over the cations. The mean bond length averages each kind of bond's median. The formation energy is from the elements' crystals and molecules, whose runs had their own cutoff and k-meshes, with no correction. The electrons' responses are plain r²SCAN's. The spectrum is of independent electrons on a finer mesh, with the empty bands raised by HSE06's shift. Tauc's line is fitted where α is 30,000 to 200,000 per cm, and no gap is given where it ends well below the cells' lowest transitions. The index is at 633 nm, from ε∞ in a finite field, with that spectrum's dispersion.", "check_against_measurements": {"summary": "Against measurements on dense films and bulk glasses of oxides and oxynitrides, this method's mean error, and its root-mean-square error in a change, were: density 1% low and 5% (45 cases); Young's modulus 18% low and 21% (29 cases); index 1% high and 3% (34 cases); dielectric constant κ 3% low and 37% (76 cases); Tauc gap 13% low and 23% (31 cases, and 1 with no value). Over amorphous materials of all sorts, they were 1% high and 2% for 50 bond lengths, and 1% high and 13% for 53 coordination numbers. No formation energy or thermal conductivity was compared.", "properties": {"density": {"bar": "met", "least_change_taken_as_resolved": "12%"}, "Young's modulus": {"bar": "missed, with an error in a change of 21% (23% among films), against a bar of 11% and 64% for predicting no change", "least_change_taken_as_resolved": "26%"}, "refractive index": {"bar": "missed, with an error in a change of 4.1% among films, against a bar of 3.5% and 19% for predicting no change", "least_change_taken_as_resolved": "7%"}, "dielectric constant κ": {"bar": "missed, with an error in a change of 37% (45% among films), against a bar of 15% and 90% for predicting no change", "least_change_taken_as_resolved": "57%"}, "mean bond length": {"bar": "missed, with an error in a change of 2.7% among films, against a bar of 2% and 22% for predicting no change", "least_change_taken_as_resolved": "4%"}, "mean coordination number": {"bar": "missed, with an error in a change of 13% (15% among films), against a bar of 10% and 69% for predicting no change", "least_change_taken_as_resolved": "17%"}}}, "atoms_in_the_cell": {"Hf": 7, "Mg": 10, "O": 56, "Sn": 4, "Zn": 24}, "density_g_per_cm3": 6.371, "youngs_modulus_gpa": 138.657, "mean_coordination": 4.933, "mean_bond_length_angstrom": 2.04, "formation_energy_ev_per_atom": -2.315, "bulk_modulus_gpa": 129.987, "shear_modulus_gpa": 52.433, "failures": [], "structure_from_the_learned_potential": {"cubic_cell_side_angstrom": 10.514, "positions_angstrom": {"Hf": [[1.835, 6.439, 1.144], [8.516, 4.862, 6.586], [8.054, 5.776, 9.757], [6.678, 8.022, 5.291], [6.732, 5.978, 2.662], [5.338, 2.928, 8.79], [2.515, 0.848, 8.902]], "Mg": [[3.087, 2.843, 6.517], [8.358, 2.666, 9.019], [0.314, 4.102, 8.79], [8.936, 10.44, 2.668], [7.343, 0.362, 10.046], [5.701, 5.566, 7.69], [1.224, 9.499, 2.081], [9.555, 9.579, 8.546], [4.822, 5.968, 0.142], [5.633, 3.171, 5.185]], "O": [[7.123, 6.351, 6.49], [8.378, 6.466, 1.181], [6.792, 2.213, 10.35], [9.489, 5.683, 8.261], [9.516, 3.163, 7.447], [3.98, 1.971, 10.191], [1.021, 9.923, 8.756], [5.466, 4.668, 3.799], [0.072, 0.726, 1.86], [9.901, 8.868, 6.742], [5.002, 3.83, 6.923], [1.356, 5.124, 10.215], [1.743, 1.176, 6.834], [4.213, 6.51, 6.907], [1.701, 7.163, 7.849], [6.713, 1.37, 7.997], [5.061, 10.101, 2.349], [5.894, 9.599, 9.933], [2.444, 2.742, 1.869], [5.964, 1.242, 5.424], [4.772, 9.336, 5.49], [10.224, 8.876, 3.42], [10.05, 5.835, 5.529], [3.251, 7.333, 10.321], [2.616, 5.44, 4.375], [8.138, 9.748, 1.07], [2.493, 7.96, 2.566], [6.213, 6.571, 9.306], [1.741, 4.159, 7.168], [3.784, 9.649, 8.084], [5.327, 7.208, 4.052], [6.806, 9.169, 7.069], [2.762, 10.294, 0.308], [4.09, 1.622, 7.729], [3.595, 2.82, 4.677], [7.542, 9.492, 4.209], [7.157, 4.252, 8.439], [0.625, 8.106, 0.643], [0.417, 5.86, 2.523], [8.672, 7.957, 9.322], [9.153, 4.005, 10.36], [9.089, 0.803, 9.331], [7.727, 1.547, 2.819], [9.282, 0.976, 5.342], [2.484, 0.35, 3.091], [4.145, 4.559, 9.321], [8.161, 4.191, 2.721], [5.671, 7.298, 1.501], [2.082, 8.734, 5.427], [5.062, 2.435, 2.337], [1.27, 2.307, 9.572], [7.648, 3.457, 5.442], [6.346, 4.788, 0.898], [3.496, 5.278, 1.606], [0.318, 3.012, 4.416], [7.908, 6.873, 3.979]], "Sn": [[3.633, 3.945, 3.079], [6.896, 2.992, 1.638], [3.75, 1.048, 1.559], [5.348, 0.088, 7.015]], "Zn": [[6.275, 0.422, 3.716], [6.82, 8.293, 8.759], [3.272, 8.149, 6.908], [7.768, 1.612, 6.331], [10.43, 7.03, 7.145], [1.545, 8.187, 9.447], [3.309, 9.992, 4.494], [4.346, 8.165, 2.649], [1.098, 9.862, 6.673], [2.64, 3.623, 0.012], [9.649, 4.825, 1.536], [2.812, 5.531, 8.097], [10.471, 1.237, 0.059], [9.781, 6.957, 3.695], [4.11, 8.98, 9.972], [9.22, 8.185, 0.71], [8.881, 2.783, 4.021], [6.43, 9.017, 1.251], [9.362, 9.565, 5.068], [0.127, 2.072, 6.289], [1.094, 4.595, 5.335], [1.91, 7.242, 4.249], [1.126, 1.853, 3.107], [4.395, 5.835, 5.153]]}}, "structure_relaxed_by_dft": {"cubic_cell_side_angstrom": 10.493, "positions_angstrom": {"Hf": [[1.831, 6.427, 1.134], [8.48, 4.856, 6.572], [8.027, 5.759, 9.76], [6.651, 8.012, 5.285], [6.718, 5.958, 2.672], [5.338, 2.922, 8.776], [2.506, 0.843, 8.877]], "Mg": [[3.092, 2.853, 6.502], [8.339, 2.658, 8.997], [0.319, 4.081, 8.76], [8.909, 10.41, 2.657], [7.325, 0.373, 10.03], [5.671, 5.556, 7.703], [1.231, 9.488, 2.056], [9.526, 9.561, 8.533], [4.811, 5.957, 0.15], [5.632, 3.143, 5.163]], "O": [[7.088, 6.342, 6.492], [8.364, 6.448, 1.197], [6.773, 2.213, 10.325], [9.455, 5.652, 8.249], [9.485, 3.148, 7.426], [3.977, 1.95, 10.166], [1.006, 9.913, 8.733], [5.46, 4.64, 3.788], [0.062, 0.729, 1.857], [9.852, 8.848, 6.729], [4.995, 3.833, 6.886], [1.383, 5.134, 10.136], [1.757, 1.167, 6.806], [4.193, 6.504, 6.924], [1.682, 7.162, 7.817], [6.708, 1.376, 7.981], [5.058, 10.084, 2.325], [5.885, 9.591, 9.895], [2.43, 2.743, 1.857], [5.964, 1.226, 5.417], [4.762, 9.314, 5.481], [10.203, 8.858, 3.382], [10.015, 5.813, 5.518], [3.244, 7.314, 10.286], [2.628, 5.425, 4.374], [8.119, 9.735, 1.052], [2.487, 7.941, 2.548], [6.2, 6.562, 9.309], [1.735, 4.146, 7.156], [3.769, 9.642, 8.071], [5.306, 7.169, 4.061], [6.8, 9.165, 7.048], [2.731, 10.272, 0.304], [4.082, 1.631, 7.714], [3.59, 2.784, 4.659], [7.526, 9.462, 4.176], [7.13, 4.24, 8.432], [0.628, 8.082, 0.641], [0.433, 5.821, 2.513], [8.665, 7.925, 9.307], [9.139, 3.977, 10.348], [9.068, 0.807, 9.311], [7.712, 1.542, 2.805], [9.28, 0.971, 5.321], [2.478, 0.35, 3.076], [4.161, 4.554, 9.296], [8.135, 4.19, 2.726], [5.653, 7.275, 1.508], [2.075, 8.74, 5.409], [5.047, 2.438, 2.326], [1.268, 2.314, 9.537], [7.63, 3.44, 5.434], [6.346, 4.786, 0.886], [3.491, 5.265, 1.593], [0.32, 3.018, 4.402], [7.891, 6.853, 3.992]], "Sn": [[3.622, 3.936, 3.072], [6.88, 2.989, 1.636], [3.738, 1.047, 1.554], [5.336, 0.094, 7.011]], "Zn": [[6.258, 0.419, 3.701], [6.811, 8.269, 8.73], [3.257, 8.139, 6.9], [7.774, 1.6, 6.324], [10.386, 7.014, 7.147], [1.537, 8.176, 9.422], [3.298, 10.021, 4.512], [4.343, 8.163, 2.668], [1.071, 9.836, 6.659], [2.644, 3.625, 0.008], [9.637, 4.786, 1.546], [2.779, 5.536, 8.127], [10.447, 1.271, 0.062], [9.772, 6.937, 3.68], [4.105, 8.964, 9.96], [9.204, 8.166, 0.724], [8.866, 2.766, 4.014], [6.423, 8.977, 1.229], [9.341, 9.534, 5.039], [0.147, 2.082, 6.266], [1.094, 4.605, 5.324], [1.95, 7.237, 4.251], [1.116, 1.853, 3.102], [4.411, 5.771, 5.197]]}}, "run_times": ["melt and quench on the learned potential PET-MAD-S 1.6 (with VASP's single points, to correct its pressure), 6 runs (98 to 101 atoms): 1,991 to 5,201 s each on 16 vCPUs (AMD EPYC, Intel Xeon).", "r²SCAN+rVV10 relaxation in VASP, 6 runs (98 to 101 atoms): 568 to 3,363 s each on 16 vCPUs (AMD EPYC, Intel Xeon).", "r²SCAN response to a field in VASP, 4 runs (98 to 101 atoms): 1,677 to 2,306 s each on 16 vCPUs (AMD EPYC, Intel Xeon).", "r²SCAN+rVV10 force constants in VASP, 4 runs (98 to 101 atoms): 816 to 1,971 s each on 16 vCPUs (AMD EPYC, Intel Xeon).", "r²SCAN+rVV10 elastic constants in VASP, 6 runs (98 to 101 atoms): 1,445 to 4,020 s each on 16 vCPUs (AMD EPYC, Intel Xeon).", "HSE06 levels in VASP, 4 runs (98 to 101 atoms): 159 to 260 s each on 16 vCPUs (AMD EPYC, Intel Xeon).", "r²SCAN optical spectrum in VASP, 4 runs (98 to 101 atoms): 932 to 2,188 s each on 16 vCPUs (AMD EPYC, Intel Xeon)."]}